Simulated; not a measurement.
{"step": "SiCH2CHCH2* → CH2CHCH2* + Si*", "face": "IrSi(011)", "about": "Part of a network of reactions for the thermal atomic layer deposition of IrSi on itself. The slab was cut from the crystal at rev-vdW-DF2's lattice (a = 5.556, b = 3.295, c = 6.265 Å), and is 7.4 Å thick, with its lowest 50% of atoms held and Si outermost. In rev-vdW-DF2 it had the lowest surface energy, by only 1 to 3%, of 38 endings of 9 low-index faces that aren't polar, each in its smallest cell, at chemical potentials midway between those of the film's equilibria with its two neighbouring solids. In rev-vdW-DF2's tests of this slab with Cl, CO and an adatom, a finer k-mesh than the energies' moved an energy of adsorption by up to 0.03 eV (1.6%), and more held layers by 0.07 eV (4.1%), where the percentages are of those energies' mean size.", "method": "Plane-wave PAW DFT in our DFT code. rev-vdW-DF2 made the structures and vibrations, from starts that learned potentials proposed, and r²SCAN+rVV10, optB88-vdW and RPBE are single points on those structures. optB88-vdW is close kin to rev-vdW-DF2, so their agreement shows little, and RPBE has no dispersion, so it binds large fragments too weakly. A star marks what is adsorbed. Each fragment is alone in its cell on a clean face, where a film that grows is crowded and rough. Energies are electronic, with no zero-point energy unless they say so. The slab is Ir48Si48, with its lowest 48 atoms held, in a cell of 1.57 nm² by 25 Å, with a dipole correction. Its k-mesh is 2×2 shifted for structures and 2×2 shifted for energies, which are extrapolated from a Gaussian smearing of 0.2 eV. Each energy had a search for lower electronic states. rev-vdW-DF2's also tested for a magnet, and the other methods have spin only where it found one. Wavenumbers are with the slab held still, so by the reduced mass the stretch of a bond to one of its atoms is too low, by up to about half where that atom is much the lighter. Reactants and products are each at their lowest found, and apart, from runs that aren't among those timed here. Atoms count as bonded within 1.22 times the sum of their covalent radii plus 0.1 Å, and hollows of different stacking aren't told apart.", "search": "The learned potential PET-MAD began 18 scans and 40 guesses with the bonds half made, and refined the lowest, which it also tried at 24 other places. Another learned potential climbed from 32 copies of the lowest tops. DFT tried 3 of the lowest paths, and a lower one may exist. Moves between sites and conformers are taken to be faster than the step. One calculator jumped between all these structures, which is the likely cause of any warning on its trajectory's energy.", "known_errors": ["Against 15 barriers of small molecules on Ru, Rh, Ir and NiAl, derived from measurements (three are those of functionals that match molecular beams, one of them RPBE), the mean absolute error was 0.41 eV (46% of the mean size) in rev-vdW-DF2, 0.50 (55%) in r²SCAN+rVV10, 0.35 (39%) in optB88-vdW and 0.16 (18%) in RPBE. On average rev-vdW-DF2 put the 7 from the gas 0.56 eV (77%) too low, the 5 splittings on the surface 0.29 eV (31%) too low and the 3 recombinations 0.28 eV (22%) too high. In rev-vdW-DF2, 29 differences between them of over 0.2 eV (0.87 on average) were 58% off, and 86% had the right sign. So rev-vdW-DF2 missed our pass mark (0.2 eV and 25%, with differences under 50% off and 85% right in sign). RPBE met it. Trends between faces are barely tested. No measured case had a halogen, a precursor or a large ligand, or was on Mo or a silicide.", "A random 162 steps were searched again on PET-MAD alone, about three times as hard and from another seed. In rev-vdW-DF2 its top was over 0.1 eV lower (about 14% of a typical barrier) in 24, and that much higher in 11. Only 10 of the lower ones were converged saddles that lead to the products, and those were at most 0.5 eV lower.", "As a test of the program alone, VASP made r²SCAN+rVV10 single points on the same structures for 1099 steps of smaller fragments without spin. Its barriers differed from our DFT code's by a mean 0.004 eV (0.6% of their mean size), and by at most 0.03."], "outcome": "On the lowest proposed path DFT couldn't converge this step's saddle, so the barrier is only an estimate, which may be too high or too low. The top is no stationary point: DFT relaxed it with its reacting coordinates held where PET-MAD's path was highest, and with springs on any other bond within the adsorbate that was about to part. ", "reaction_energy_eV": {"rev-vdW-DF2": 0.0, "r²SCAN+rVV10": -0.1, "optB88-vdW": 0.1, "RPBE": 0.2, "range": "0.30 eV, of values near zero (0.20 eV without RPBE)", "signs": "differ"}, "in_rev-vdW-DF2": {"apart": {"SiCH2CHCH2*": "C to 1 Si (×2); Si to 4 Ir and 2 Si", "CH2CHCH2*": "C to 1 Si (×2); C to 1 Ir", "Si*": "Si to 3 Ir and 2 Si"}, "at_the_top": {"bonds_to_the_slab_Å": {"C1–Si(s)": [1.94], "Si9–Ir(s)": [2.43, 2.54, 2.64], "Si9–Si(s)": [2.61, 2.66]}, "own_bonds_Å": {"C1–H2": 1.1, "C1–H3": 1.1, "C1–C4": 1.49, "C4–H5": 1.1, "C4–C6": 1.34, "C6–H7": 1.09, "C6–H8": 1.09}, "bader_charge_e": 0.03, "bader_charges_e": {"C1": -0.6, "H2": 0.03, "H3": 0.03, "C4": -0.04, "H5": 0.02, "C6": -0.06, "H7": 0.01, "H8": 0.03, "Si9": 0.6}, "work_function_eV": {"clean": 4.95, "with_it": 4.75}, "d_band_centre_of_the_bonded_atoms_when_clean_eV": -2.12, "largest_move_of_a_slab_atom_Å": 0.28, "structure_Å": "C1 0.00 0.00 2.16; H2 0.23 1.05 2.41; H3 -1.08 -0.17 2.30; C4 0.81 -0.95 2.97; H5 1.81 -0.61 3.27; C6 0.42 -2.19 3.32; H7 -0.57 -2.57 3.06; H8 1.08 -2.85 3.89; Si9 2.84 -2.16 0.90; Si(s) 0.33 -0.20 0.27; Si(s) 3.34 -2.15 -1.66; Ir(s) 1.03 -2.48 -0.68; Ir(s) 3.10 -4.35 -0.54; Ir(s) 2.70 -0.05 -0.50; Si(s) 5.13 -3.23 0.08"}}, "notes": ["Another path has a saddle in rev-vdW-DF2, at +0.62 eV from this top."], "run_times": ["a search for a fragment's poses with the learned potential PET-MAD (105 atoms): 514 s on 16 vCPUs (AMD EPYC).", "a search for a step's saddles with the learned potential PET-MAD (105 atoms): 1,161 s on 16 vCPUs (Intel Xeon).", "rev-vdW-DF2 search for a saddle and its ends in our DFT code, with the learned potential PET-MAD choosing the steps, 2 runs (105 atoms): 1,077 to 1,898 s each on 16 vCPUs (AMD EPYC, Intel Xeon).", "rev-vdW-DF2 relaxation of a slab in our DFT code (96 atoms): 55 s on 16 vCPUs (AMD EPYC).", "rev-vdW-DF2 single point on a slab in our DFT code, with a search for lower electronic states, 3 runs (96 to 105 atoms): 29 to 266 s each on 16 vCPUs (AMD EPYC).", "r²SCAN+rVV10 single point on a slab in our DFT code, with a search for lower electronic states, 2 runs (96 to 105 atoms): 116 to 149 s each on 16 vCPUs (AMD EPYC).", "optB88-vdW single point on a slab in our DFT code, with a search for lower electronic states, 2 runs (96 to 105 atoms): 31 to 84 s each on 16 vCPUs (AMD EPYC).", "RPBE single point on a slab in our DFT code, with a search for lower electronic states, 2 runs (96 to 105 atoms): 21 to 49 s each on 16 vCPUs (AMD EPYC, Intel Xeon).", "searches for saddles and their ends with a learned potential, and not DFT (105 atoms): 11 s on one shared H100.", "rev-vdW-DF2 force constants of an adsorbate by finite differences in our DFT code, 2 runs (105 atoms): 728 to 1,006 s each on 16 vCPUs (AMD EPYC, Intel Xeon)."]}